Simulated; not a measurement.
{"step": "NH* → H* + N*", "face": "HfSi(210)", "about": "Part of a network of reactions for the thermal atomic layer deposition of HfSi on itself. The slab was cut from the crystal at rev-vdW-DF2's lattice (a = 6.878, b = 3.778, c = 5.234 Å), and is 6.0 Å thick, with its lowest 42% of atoms held and Si outermost. In rev-vdW-DF2 it had the lowest surface energy of 39 endings of 9 low-index faces that aren't polar, each in its smallest cell, at chemical potentials midway between those of the film's equilibria with its two neighbouring solids. In rev-vdW-DF2's tests of this slab with Cl, CO and an adatom, a finer k-mesh than the energies' moved an energy of adsorption by up to 0.004 eV (0.2%), a wider cell (where the site was the same) by 0.009 eV (0.5%), and more held layers by 0.07 eV (4.1%), where the percentages are of those energies' mean size.", "method": "Plane-wave PAW DFT in our DFT code. rev-vdW-DF2 made the structures and vibrations, from starts that learned potentials proposed, and r²SCAN+rVV10, optB88-vdW and RPBE are single points on those structures. optB88-vdW is close kin to rev-vdW-DF2, so their agreement shows little, and RPBE has no dispersion, so it binds large fragments too weakly. A star marks what is adsorbed. Each fragment is alone in its cell on a clean face, where a film that grows is crowded and rough. Energies are electronic, with no zero-point energy unless they say so. The slab is Hf24Si24, with its lowest 20 atoms held, in a cell of 1.07 nm² by 20 Å, with a dipole correction. Its k-mesh is 2×2 shifted for structures and 3×3 for energies, which are extrapolated from a Gaussian smearing of 0.2 eV. Each energy had a search for lower electronic states. rev-vdW-DF2's also tested for a magnet, and the other methods have spin only where it found one. Wavenumbers are with the slab held still, so by the reduced mass the stretch of a bond to one of its atoms is too low, by up to about half where that atom is much the lighter. Reactants and products are each at their lowest found, and apart, from runs that aren't among those timed here. Atoms count as bonded within 1.22 times the sum of their covalent radii plus 0.1 Å, and hollows of different stacking aren't told apart.", "search": "The learned potential PET-MAD began 18 scans and 40 guesses with the bonds half made, and refined the lowest, which it also tried at 24 other places. Another learned potential climbed from 32 copies of the lowest tops. DFT tried 4 of the lowest paths, and a lower one may exist. Moves between sites and conformers are taken to be faster than the step. One calculator jumped between all these structures, which is the likely cause of any warning on its trajectory's energy.", "known_errors": ["Against 15 barriers of small molecules on Ru, Rh, Ir and NiAl, derived from measurements (three are those of functionals that match molecular beams, one of them RPBE), the mean absolute error was 0.41 eV (46% of the mean size) in rev-vdW-DF2, 0.50 (55%) in r²SCAN+rVV10, 0.35 (39%) in optB88-vdW and 0.16 (18%) in RPBE. On average rev-vdW-DF2 put the 7 from the gas 0.56 eV (77%) too low, the 5 splittings on the surface 0.29 eV (31%) too low and the 3 recombinations 0.28 eV (22%) too high. In rev-vdW-DF2, 29 differences between them of over 0.2 eV (0.87 on average) were 58% off, and 86% had the right sign. So rev-vdW-DF2 missed our pass mark (0.2 eV and 25%, with differences under 50% off and 85% right in sign). RPBE met it. Trends between faces are barely tested. No measured case had a halogen, a precursor or a large ligand, or was on Mo or a silicide.", "A random 162 steps were searched again on PET-MAD alone, about three times as hard and from another seed. In rev-vdW-DF2 its top was over 0.1 eV lower (about 14% of a typical barrier) in 24, and that much higher in 11. Only 10 of the lower ones were converged saddles that lead to the products, and those were at most 0.5 eV lower.", "As a test of the program alone, VASP made r²SCAN+rVV10 single points on the same structures for 1099 steps of smaller fragments without spin. Its barriers differed from our DFT code's by a mean 0.004 eV (0.6% of their mean size), and by at most 0.03."], "outcome": "The top is a saddle that was converged on DFT's forces, with a negative curvature along its mode. DFT relaxations from its two sides gave the structures before and after it. Those could stop at 0.05 eV/Å, so either may be a shelf and no true minimum.", "top_above_the_reactants_eV": {"rev-vdW-DF2": 1.64, "r²SCAN+rVV10": 1.79, "optB88-vdW": 1.67, "RPBE": 1.68, "range": "0.15 eV, 9% of their mean size (0.15 eV without RPBE)"}, "reaction_energy_eV": {"rev-vdW-DF2": 0.38, "r²SCAN+rVV10": 0.43, "optB88-vdW": 0.36, "RPBE": 0.45, "range": "0.09 eV, 22% of their mean size (0.07 eV without RPBE)", "signs": "agree"}, "rates": {"about": "By transition-state theory, at kT/h over the highest in free energy of the top and the two sides, with no tunnelling, diffusion or count of equivalent paths. Where two fragments meet, a constant is per site, and is to be multiplied by both coverages. The adsorbate's atoms vibrate harmonically on a rigid slab, with imaginary modes and those under 50 cm⁻¹ raised to that, which understates the entropy of what is loosely bound.", "°C": [200, 300, 400], "forward": {"rev-vdW-DF2_zero_point_change_to_the_top_eV": -0.17, "rev-vdW-DF2_prefactor_over_the_top_at_300_°C_per_s": "1.0e+13", "log10_rate_constant_per_s": {"rev-vdW-DF2": [-2.8, 0.0, 2.0], "r²SCAN+rVV10": [-4.3, -1.2, 0.9], "optB88-vdW": [-3.1, -0.2, 1.8], "RPBE": [-3.2, -0.3, 1.8], "range": [1.5, 1.2, 1.1], "range_without_RPBE": [1.5, 1.2, 1.1]}}, "backward": {"rev-vdW-DF2_zero_point_change_to_the_top_eV": -0.05, "rev-vdW-DF2_prefactor_over_the_top_at_300_°C_per_s": "1.2e+13", "log10_rate_constant_per_s": {"rev-vdW-DF2": [0.1, 2.4, 4.0], "r²SCAN+rVV10": [-1.0, 1.5, 3.3], "optB88-vdW": [-0.4, 2.0, 3.7], "RPBE": [0.4, 2.7, 4.3], "range": [1.4, 1.2, 1.0], "range_without_RPBE": [1.1, 0.9, 0.7]}}}, "in_rev-vdW-DF2": {"apart": {"NH*": "N to 2 Hf and 1 Si", "H*": "H to 2 Hf", "N*": "N to 2 Hf and 1 Si"}, "along_the_path": {"before": {"eV_against_the_top_on_the_structures_mesh": -1.66, "parting_N1–H2_Å": 1.02, "bonded": "N to 2 Hf and 1 Si"}, "top": {"eV_against_the_top_on_the_structures_mesh": 0.0, "parting_N1–H2_Å": 1.53, "bonded": "N to 2 Hf and 1 Si; H to 1 Hf"}, "after": {"eV_against_the_top_on_the_structures_mesh": -1.31, "parting_N1–H2_Å": 2.69, "bonded": "N to 2 Hf and 1 Si; H to 2 Hf"}}, "at_the_top": {"bonds_to_the_slab_Å": {"N1–Si(s)": [1.76], "N1–Hf(s)": [2.14, 2.23], "H2–Hf(s)": [1.96]}, "bader_charge_e": -1.77, "bader_charges_e": {"N1": -1.69, "H2": -0.08}, "work_function_eV": {"clean": 4.4, "with_it": 4.52}, "d_band_centre_of_the_bonded_atoms_when_clean_eV": 1.43, "largest_move_of_a_slab_atom_Å": 0.31, "wavenumbers_cm-1": "1367i 315 415 590 605 1430", "structure_Å": "N1 0.00 0.00 0.68; H2 1.50 -0.29 0.74; Hf(s) 0.97 -1.32 -0.84; Hf(s) -1.88 0.03 -0.34; Si(s) 0.28 1.64 0.10"}}, "run_times": ["a search for a fragment's poses with the learned potential PET-MAD (50 atoms): 73 s on 16 vCPUs (AMD EPYC).", "a search for a step's saddles with the learned potential PET-MAD (50 atoms): 277 s on 16 vCPUs (Intel Xeon).", "rev-vdW-DF2 search for a saddle and its ends in our DFT code, with the learned potential PET-MAD choosing the steps, 2 runs (50 atoms): 308 to 429 s each on 16 vCPUs (AMD EPYC, Intel Xeon).", "rev-vdW-DF2 relaxation of a slab in our DFT code (48 atoms): 69 s on 16 vCPUs (Intel Xeon).", "rev-vdW-DF2 single point on a slab in our DFT code, with a search for lower electronic states, 3 runs (48 to 50 atoms): 19 to 487 s each on 16 vCPUs (AMD EPYC, Intel Xeon).", "r²SCAN+rVV10 single point on a slab in our DFT code, with a search for lower electronic states, 2 runs (48 to 50 atoms): 200 to 219 s each on 16 vCPUs (Intel Xeon).", "optB88-vdW single point on a slab in our DFT code, with a search for lower electronic states, 2 runs (48 to 50 atoms): 36 to 42 s each on 16 vCPUs (AMD EPYC, Intel Xeon).", "RPBE single point on a slab in our DFT code, with a search for lower electronic states, 2 runs (48 to 50 atoms): 28 to 66 s each on 16 vCPUs (AMD EPYC, Intel Xeon).", "searches for saddles and their ends with a learned potential, and not DFT (50 atoms): 20 s on one shared H100.", "rev-vdW-DF2 force constants of an adsorbate by finite differences in our DFT code (50 atoms): 230 s on 16 vCPUs (Intel Xeon)."]}